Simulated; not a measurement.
{"property": "capture of carriers at a defect's level", "host": "α-Al₂O₃", "formula": "Al2O3", "space_group": "R-3c", "defect": "Ca on a site of Al next to Y on a site of Al", "symbol": "Ca_Al–Y_Al", "level": "(0/-1)", "series": ["Capture at the levels of Ca_Al–Y_Al in α-Al₂O₃", "Capture at the (0/-1) level of Ca_Al in α-Al₂O₃, alone and with a neighbouring defect", "Capture at the (0/-1) level of Y_Al in α-Al₂O₃, alone and with a neighbouring defect"], "method": "Every value is calculated by DFT, and not measured, in our plane-wave PAW DFT code. Each is under its method's name: the screened hybrid HSE06; DD-r²SCAN, which is r²SCAN with a share of 1/ε∞ = 0.322 of unscreened exact exchange; the middle-range hybrid HISS; or plain r²SCAN, whose gap is too narrow. The cell has 190 sites, on r²SCAN's lattice, with one mean-value k-point and smooth cutoffs centred on 510 eV (HSE06 and HISS) and 540 eV (DD-r²SCAN and r²SCAN). Each charge's start came from a search of many sites, shapes and spins in r²SCAN and HSE06, on an earlier build. HSE06 relaxed those starts. To find two states that a downhill path joins, one charge's structure is then given the other charge and relaxed. Each method relaxed both states at those spins, and followed each along the line through the minima, with closed shells kept unpolarised. Lower electronic states were searched for at both minima's structures, and not at the other points. The points take a looser SCF tolerance than the default, which moved a test's energy by under 0.2 meV. Where the carrier leaves its orbital on the defect, the difference of the two curves is extended as a straight line. Levels have Kumagai and Oba's correction (Phys. Rev. B 89, 195205), and count from that method's own band edges. The ions beyond the cell are added, as a second vibration that a point charge displaces, to the relaxation energies, Huang–Rhys factors, light, barriers and cross-sections. Cross-sections follow Alkauskas, Yan and Van de Walle (Phys. Rev. B 90, 075202), on each method's anharmonic curves. All take HSE06's electron–phonon coupling with the bands within 26 meV of the edge, uncorrected for the cell's charge, and a point charge's Sommerfeld factor at HSE06's harmonic mean mass. That analysis is by our own code. There is no spin–orbit coupling, dispersion term, vibrational entropy or narrowing of the gap by vibrations.", "lab_check": {"result": "This kind missed most of the marks that were set before it was compared with measurements. Only its levels passed. The figures are HSE06's, mostly for Si, Ge and GaN, and no gate oxide or silicon nitride was checked.", "levels": "Passed in HSE06 and DD-r²SCAN, and missed in the other two. 55 of 57 were found, and missed by 0.13 eV on average (10% of the gap), and by up to 0.67. DD-r²SCAN's missed by 0.13, HISS's by 0.18 and r²SCAN's by 0.28. Differences within a host missed by 0.14 eV, which is 90% of their mean size, though those over 0.2 eV had the right sign in 93% of pairs. The only three in oxides (Ga₂O₃ and ZnO) were all about 0.4 eV too shallow (34 to 71% of their depth). HSE06's gaps of GaN and AlN are 8% too narrow, and the other hybrids' 5 to 16% too wide. Oxides' gaps may be further off.", "relaxation_energies": "Missed. 20 were too large by 0.17 eV on average (53% of the measured mean), as an offset and not a factor, and the other hybrids' were larger still. In GaN about 0.07 eV of that comes from how the measured ones are defined. Changes within a host were good to 28%, and those over 0.1 eV had the right sign in 96% of pairs. Ten phonon energies were 37% too low, largely as they leave out the ions beyond the cell.", "light": "Missed. All 16 energies were too low, by 0.45 eV on average (17%; DD-r²SCAN's missed by 12% and HISS's by 11%) and by up to 1.3 in ZnO, though changes over 0.2 eV within a host all had the right sign. Ten widths in GaN were within 11% on average, but their order was unreliable.", "cross_sections": "Missed badly. 30 of 44 got a value. The 16 that release under three times their relaxation energy were off by a median factor of 10, and by up to 10⁵. The other 14 were off by a median factor of about 6,000, and by up to 10¹⁰ or more, nearly all too low, as were all 7 at attractive centres.", "barriers": "Missed. The cross-sections' own had a value for only 11, which missed by 0.02 eV on average, or as much as their size. Of the 16 classical barriers on the curves, 8 were under 0.1 eV, and the rest were 0.12 to 2.3 eV. So a high barrier or a small cross-section here doesn't show that the real capture is slow."}, "known_error": "A random sample, of 69 levels of 25 defects, was repeated in HSE06 in a cell about twice as large, at one k-point. In gaps over 2 eV the levels moved by 0.3% of the gap on average, the relaxation energies by 1.5% of their mean and the barriers by 5% of theirs. In narrower gaps those were 1.3%, 7% and 27%, the last mostly in a few cases. Cross-sections typically moved under twofold, but at worst by over 10⁵ (in Ge). By the later, fuller set of those repeats, about one in nine distances between the minima, and one in seven Huang–Rhys factors, moved by 10% or more. Searching 26 crossings in all coordinates changed their barriers by about 20% of their mean, and lowered 5 by over 0.1 eV. In a small cell, VASP's HSE06 repeated 172 sums of the two relaxation energies to 0.3% of their mean in the wider gaps, and to 0.5% in the narrower. In one more it ended in another electronic state, and was 55% higher. A barrier that rests on an extended curve is rough. Searching 61 defects again, with three times the random moves, found a lower state at 7 of their 183 stable charges (4%).", "definitions": "Q is the mass-weighted distance along the straight line from the higher charge's minimum (x = 0) to the lower's (x = 1). A charge's relaxation energy is its energy at the other's structure above its own minimum. Its phonon energy is from the cell's curvature along Q about that minimum, and its Huang–Rhys factor counts the phonons in its relaxation. A barrier on the curves is the least classical energy at which the two states meet, with the carrier at its band's edge. Tunnelling or a crossing off the line can make a real activation energy far lower, and a repulsive centre's field adds to it. Marcus's is (released − λ)²/4λ, for the mean relaxation energy λ, where the two are within twofold. A capture is inverted if it releases more than the final charge's relaxation energy. Light's energies are vertical ones, between the level and that band's edge. They're given where they lie in the gap and both charges keep the carrier on the defect, and don't show that it glows. A width is at half height, for a Gaussian. It takes one vibration along the line for all those in the cell, and so is narrower than they would give wherever soft and stiff ones both take part. A cross-section is for direct capture by many phonons alone, into one final structure, and is the coefficient over √(3kT/m), with the density-of-states mass. It leaves out capture through excited or hydrogen-like states, other vibrations, Auger capture and light, so a real one can be far larger. The carrier is taken to be in its band, though many oxides trap holes by themselves. A host's atom between the sites, with an empty site beside it, has sometimes just swung aside by about 1 Å, with its bonds whole. A small v is a vacancy.", "band_gap_eV": {"HSE06": 8.11, "DD-r²SCAN": 10.15, "HISS": 9.45, "r²SCAN": 7.15}, "level_above_valence_band_eV": {"HSE06": 1.18, "DD-r²SCAN": 2.17, "HISS": 1.61, "r²SCAN": 0.62}, "distance_between_the_minima_u½Å": {"HSE06": 1.87, "DD-r²SCAN": 1.93, "HISS": 1.93, "r²SCAN": 1.38}, "longest_move_of_an_atom_Å": {"HSE06": 0.16, "DD-r²SCAN": 0.15, "HISS": 0.15, "r²SCAN": 0.11}, "part_of_each_relaxation_energy_from_ions_beyond_the_cell_eV": 0.39, "states": [{"charge": 0, "net_spin_μB": 1, "structure_in_HSE06": "One Ca lies 0.41 Å from a 6-fold site of Al, with 6 O at 2.04 to 2.47 Å. One Y lies 0.36 Å from a 6-fold site of Al, with 8 O at 2.07 to 3.00 Å. Those two atoms are 3.48 Å apart.", "relaxation_energy_eV": {"HSE06": 1.05, "DD-r²SCAN": 1.44, "HISS": 1.4, "r²SCAN": 0.64}, "phonon_energy_meV": {"HSE06": 44, "DD-r²SCAN": 50, "HISS": 50, "r²SCAN": 38}, "Huang_Rhys_factor": {"HSE06": 18.0, "DD-r²SCAN": 24.0, "HISS": 24.0, "r²SCAN": 10.0}}, {"charge": -1, "net_spin_μB": 0, "structure_in_HSE06": "One Ca lies on a 6-fold site of Al, with 6 O at 2.06 to 2.33 Å. One Y lies 0.32 Å from a 6-fold site of Al, with 8 O at 2.03 to 3.07 Å. Those two atoms are 3.47 Å apart.", "relaxation_energy_eV": {"HSE06": 1.53, "DD-r²SCAN": 1.7, "HISS": 1.7, "r²SCAN": 1.07}, "phonon_energy_meV": {"HSE06": 54, "DD-r²SCAN": 56, "HISS": 56, "r²SCAN": 55}, "Huang_Rhys_factor": {"HSE06": 25.0, "DD-r²SCAN": 27.0, "HISS": 27.0, "r²SCAN": 16.0}}], "electron_capture": {"reaction": "Ca_Al–Y_Al(0) + e⁻ → Ca_Al–Y_Al(-1)", "centre": "neutral", "energy_released_eV": {"HSE06": 6.94, "DD-r²SCAN": 7.98, "HISS": 7.83, "r²SCAN": 6.53}, "barrier_on_the_curves_eV": {"HSE06": "over 2.5", "DD-r²SCAN": "over 2.5", "HISS": "over 2.5", "r²SCAN": "over 2.5"}, "Marcus's_barrier_eV": {"HSE06": "over 2.5", "DD-r²SCAN": "over 2.5", "HISS": "over 2.5", "r²SCAN": "over 2.5"}, "emitted_light_eV": {"HSE06": 5.41, "DD-r²SCAN": 6.27, "HISS": 6.13, "r²SCAN": 5.46}, "its_width_at_0_K_eV": {"HSE06": 0.78, "DD-r²SCAN": 0.8, "HISS": 0.8, "r²SCAN": 0.72}, "absorbed_light_that_frees_the_carrier_eV": {"HSE06": 7.98, "DD-r²SCAN": 9.42, "HISS": 9.23}, "doubts_on_the_cross_section": "In HSE06 the capture releases over three times its relaxation energy, where one vibration gives far too little, and other routes usually take over.", "direct_multiphonon_cross_section_at_300_K_cm²": {"HSE06": "under 1e-24", "DD-r²SCAN": "under 1e-24", "HISS": "under 1e-24", "r²SCAN": "under 1e-24"}, "in_HSE06": {"coupling_eV_per_u½Å": 0.0063, "coupling_taken_at": "Ca_Al–Y_Al(-1)", "Sommerfeld_factor_at_300_K": 1.0}}, "hole_capture": {"reaction": "Ca_Al–Y_Al(-1) + h⁺ → Ca_Al–Y_Al(0)", "centre": "attractive", "energy_released_eV": {"HSE06": 1.18, "DD-r²SCAN": 2.17, "HISS": 1.61, "r²SCAN": 0.62}, "barrier_rests_on_an_extended_curve_in": "HSE06, DD-r²SCAN and HISS", "barrier_on_the_curves_eV": {"HSE06": 0.01, "HISS": 0.01, "r²SCAN": 0.0}, "Marcus's_barrier_eV": {"HSE06": 0.0, "DD-r²SCAN": 0.06, "HISS": 0.0, "r²SCAN": 0.02}, "emitted_light_eV": {"HSE06": 0.13, "DD-r²SCAN": 0.73, "HISS": 0.21}, "absorbed_light_that_frees_the_carrier_eV": {"HSE06": 2.7, "DD-r²SCAN": 3.87, "HISS": 3.32, "r²SCAN": 1.69}, "doubts_on_the_cross_section": "A value over 2.0e-14 cm² passes what s-wave scattering allows at 300 K, so it only shows that the capture is very fast.", "direct_multiphonon_cross_section_at_300_K_cm²": {"HSE06": 1.3e-13, "DD-r²SCAN": 1e-14, "HISS": 1.1e-13, "r²SCAN": 9e-14}, "its_range_among_the_hybrids_in_decades": 1.1, "in_HSE06": {"coupling_eV_per_u½Å": 0.03, "coupling_taken_at": "Ca_Al–Y_Al(0)", "Sommerfeld_factor_at_300_K": 15.0, "coefficient_at_300_K_cm³_per_s": 1e-06, "cross_section_cm²": {"150 K": 2.6e-13, "450 K": 8.3e-14}, "its_activation_energy_near_300_K_eV": -0.03}}, "agreement_between_methods": {"the_level_lies": {"in the gap's lower half": "HSE06, DD-r²SCAN, HISS and r²SCAN"}, "the_lower_barrier_on_the_curves_is": {"the hole's": "HSE06, DD-r²SCAN, HISS and r²SCAN"}, "the_electron's_capture_is": {"inverted": "HSE06, DD-r²SCAN, HISS and r²SCAN"}, "the_hole's_capture_is": {"inverted": "HSE06, DD-r²SCAN and HISS", "not inverted": "r²SCAN"}, "range_of_λ_among_the_hybrids_as_percent_of_its_mean": 19}, "atoms_in_HSE06": {"orbital_that_takes_the_carrier": "By Löwdin's projections at x = 0.5 and one k-point, which can make like atoms differ, it has 49% on O11 (mostly p), 24% on O6 (mostly p) and 6% on O15 (mostly p), and 3% on the half of the atoms that is furthest from the defect.", "bonds_and_near_distances_that_change_most_Å_from_0_to_-1": ["O6–O11 2.26 → 2.47", "Al1–O11 1.983 → 1.810", "O12–Ca1 2.978 → 3.141", "O11–Ca1 2.471 → 2.328", "O13–Y1 2.988 → 3.081", "O16–Al2 1.888 → 1.974", "Al1–O14 1.911 → 1.997"], "columns": "atom | place at x = 0, in Å from the defect's middle | move to x = 1, in Å | moments at x = 0 and 1, in μB | Bader charges likewise", "nearest_atoms": ["Ca1 | 1.17 -0.65 1.11 | -0.01 -0.05 -0.14 | 0.01 0.00 | 1.53 1.53", "Y1 | -1.17 0.65 -1.11 | -0.03 0.05 -0.04 | 0.02 0.00 | 2.21 2.20", "O1 | 3.15 -0.79 1.59 | -0.02 0.00 -0.01 | 0.00 0.00 | -1.67 -1.68", "O2 | 0.21 1.14 1.50 | 0.03 -0.03 0.02 | 0.00 0.00 | -1.67 -1.68", "O3 | -0.39 2.50 -0.60 | 0.02 0.02 0.01 | 0.00 0.00 | -1.65 -1.66", "O4 | -3.17 0.63 -0.59 | -0.02 -0.01 0.01 | 0.00 0.00 | -1.65 -1.66", "O5 | 0.05 -2.33 1.62 | -0.01 0.01 0.00 | 0.00 0.00 | -1.68 -1.68", "O6 | -0.09 -1.10 -0.67 | -0.14 0.07 -0.04 | 0.25 0.00 | -1.41 -1.59", "O7 | 0.28 0.66 -2.87 | 0.00 -0.01 0.00 | 0.00 0.00 | -1.67 -1.67", "O8 | -2.02 -0.58 -2.84 | -0.03 0.01 -0.02 | 0.00 0.00 | -1.67 -1.68", "O9 | -1.96 2.04 -2.82 | 0.00 0.03 -0.02 | 0.01 0.00 | -1.67 -1.68", "O10 | 1.84 0.68 -0.71 | 0.00 0.03 -0.01 | 0.00 0.00 | -1.69 -1.69", "O11 | 1.97 -2.01 -0.78 | 0.06 0.01 0.04 | 0.57 0.00 | -1.19 -1.69", "Al1 | 3.64 -2.03 0.28 | -0.07 -0.01 -0.09 | 0.01 0.00 | 2.58 2.59", "O12 | 2.03 0.70 3.62 | 0.01 0.01 0.03 | 0.00 0.00 | -1.72 -1.73", "O13 | -1.93 -0.72 1.43 | -0.03 -0.01 0.04 | 0.01 0.00 | -1.72 -1.72", "Al2 | 1.08 -3.48 -1.53 | 0.07 0.07 0.06 | 0.01 0.00 | 2.59 2.59", "O14 | 5.09 -2.09 1.53 | -0.02 -0.01 -0.01 | 0.00 0.00 | -1.72 -1.72", "O15 | 2.60 -3.41 -2.80 | 0.02 -0.03 -0.03 | 0.05 0.00 | -1.69 -1.73", "O16 | 0.38 -4.69 -2.80 | 0.02 0.01 0.01 | 0.00 0.00 | -1.73 -1.73"]}, "curves_in_HSE06": {"columns": "x | Q in u½Å | the cell's energy in eV above its own minimum, of Ca_Al–Y_Al(0) | of Ca_Al–Y_Al(-1). Brackets mark a point that the curve leaves out, as one charge's electrons are changing their state there or before it, and a dash one that wasn't obtained.", "points": ["-1.71 | -3.21 | 2.608 | 7.855", "-1.27 | -2.38 | 1.406 | 5.553", "-0.84 | -1.57 | 0.607 | 3.703", "-0.42 | -0.79 | 0.150 | 2.245", "0.00 | 0.00 | 0.000 | 1.132", "0.25 | 0.47 | 0.050 | 0.645", "0.50 | 0.94 | 0.192 | 0.291", "0.75 | 1.40 | 0.407 | 0.074", "1.00 | 1.87 | 0.653 | 0.000", "1.35 | 2.52 | (0.966) | 0.148", "1.69 | 3.17 | – | 0.611", "2.04 | 3.82 | – | 1.414", "2.39 | 4.47 | – | 2.620"]}, "host_crystal": {"primitive_cell_Å": ["-4.7596 0.0000 0.0000", "2.3798 -4.1219 0.0000", "-2.3798 1.3740 4.3321"], "supercell_matrix": [[-2, -3, -1], [0, 2, -1], [3, 0, -1]], "nearest_image_Å": 12.7, "means_over_directions_in_r²SCAN": {"optical_permittivity": 3.1, "static_permittivity": 10.1, "mean_longitudinal_optical_phonon_meV": 108}, "masses_of_one_band_and_valley_in_HSE06": {"electron": {"density_of_states": 0.38, "harmonic_mean": 0.38}, "hole": {"density_of_states": 2.1, "harmonic_mean": 0.9}}}, "run_times": ["HSE06 relaxation and search for lower electronic states in our DFT code, 3 runs (190 atoms): 25 to 26 s each on one H100.", "HSE06 in our DFT code: both charges' relaxations, the points of both curves, and the searches for lower electronic states (190 atoms): 148 s on one H100.", "HSE06 relaxation of the perfect supercell, and band edges in the primitive cell, in our DFT code (190 atoms): 22 s on one H200.", "HSE06 electron–phonon couplings with the band edges in our DFT code (190 atoms): 112 s on one H100.", "DD-r²SCAN in our DFT code: both charges' relaxations, the points of both curves, and the searches for lower electronic states (190 atoms): 257 s on one H100.", "DD-r²SCAN relaxation of the perfect supercell, and band edges in the primitive cell, in our DFT code (190 atoms): 14 s on one H200.", "HISS in our DFT code: both charges' relaxations, the points of both curves, and the searches for lower electronic states (190 atoms): 244 s on one H100.", "HISS relaxation of the perfect supercell, and band edges in the primitive cell, in our DFT code (190 atoms): 28 s on one H200.", "r²SCAN in our DFT code: both charges' relaxations, the points of both curves, and the searches for lower electronic states (190 atoms): 604 s on 32 vCPUs (Intel Xeon 6975P-C).", "r²SCAN relaxation of the perfect supercell, and band edges in the primitive cell, in our DFT code (190 atoms): 12 s on 32 vCPUs (AMD EPYC)."]}